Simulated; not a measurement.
{"reaction": "[Zn(H₂O)₆]²⁺ + C₂H₆O₂ ⇌ [Zn(C₂H₆O₂)(H₂O)₄]²⁺ + 2 H₂O", "what": "Binding of C₂H₆O₂, to give Zn(II) with 1 × ethylene glycol, at a net charge of +2", "ligand": {"name": "ethylene glycol", "as_a_neutral_molecule": "C₂H₆O₂", "SMILES_without_its_movable_protons,_and_with_its_donors_numbered": "[O-:1]CC[O-:2]"}, "about": "An equilibrium in water at 25 °C and infinite dilution, of the sort that decides what wet etches, cleans and polishes dissolve and keep in solution. A complex here has one central atom, and is given in its lowest form found, with whatever number of bound waters that has. Ions and ligands are crossed to fill series, so many of these species would really precipitate, polymerise or react further, or form too slowly to be seen, and none of that is considered.", "series": ["Binding of C₂H₆O₂, to give M(II) with 1 × ethylene glycol, at a net charge of +2", "Binding of L, with a charge of 0, to give Zn(II) with 1 × L, at a net charge of +2", "Binding of C₂H₆O₂, to give Zn(II) with n × ethylene glycol, at a net charge of +2"], "method": {"solvent": "There are two models of the water, both inside a continuum. The fuller one gives each solute 12 explicit outer waters, beyond any that are bound to its centre. The other has no outer waters. The continuum has no hydrogen bonds, and hydrates small or highly charged ions too weakly, so without outer waters a reaction that neutralises charge is often too favourable by many powers of ten.", "structures": "The learned potential OrbMol-v2, with a cheap continuum and corrections from DFT, searched the number of bound waters, the donors, the protons' places, the shape and the conformation. The lowest forms were then relaxed in B3LYP-D4 by PySCF, in C-PCM water with SMD's radii, with def2-SVP on H to F, def2-TZVP on heavier atoms (less the main groups' f functions), and diffuse functions on N, chalcogens and halogens. They were ranked by their free energy in ωB97M-V, the main method, less 8 kJ/mol for each bound water, which is our estimate of its gain from outer waters. The lowest was given outer waters, as were any close second and any likely form with one or two more bound waters, which may last only among outer ones. The lowest of those was then taken, by that method and the potential's vibrations, or by DFT's own where those were in doubt. It's used in every method. The model with no outer waters uses the form from which that cluster was begun, which needn't be its own lowest. Except under its clusters, a species is described below as it is with no outer waters.", "outer_waters": "The learned potential searched about 250 arrangements of the outer waters on that form, and B3LYP-D4 relaxed the whole of the likeliest cluster in which the solute keeps its protons and ligands. Its vibrations are from one-sided differences of DFT's forces, less the potential's estimate of their anharmonic error. A solute X has the chemical potential of X(H₂O)₁₂, less that of (H₂O)₁₂ at a twelfth of the liquid's concentration. One minimum so stands for the liquid's many arrangements. Bound waters may come off as it relaxes, which leaves more than 12 outer ones, and those further ones are subtracted at water's own chemical potential. The solute's conformation isn't searched again among the waters, so it may keep an inner hydrogen bond that they would really open. A free ligand, or an ion with only water's ligands, usually has the mean of two or three independent searches. Any CCSD(T) value with outer waters is ωB97M-V's, plus what CCSD(T) changes in the reaction without them, in which each proton is for this counted as H₃O⁺ less H₂O. There is none if a species has another form among the waters.", "free_energies": "All methods share the terms for nuclear motion: a rigid rotor with B3LYP-D4's unscaled harmonic vibrations, from differences of its forces, with Grimme's free-rotor entropy for modes under about 100 cm⁻¹. Small imaginary wavenumbers, which waters' nearly free turns often give, count as real. The terms include the spin's multiplicity and the symmetry number, which for a complex and its clusters is that of its donors on the nearest ideal polyhedron, halved if it's chiral and its ligand isn't. A linear complex has the whole molecule's, if that is larger. Other forms, conformers and orbital degeneracy aren't counted. Solutes are at 1 mol/L, and water is the pure liquid.", "energies": "Final energies are single points by PySCF, in the def2-TZVPD basis with density fitting, in SMD's continuum of water at 25 °C, with SMD18's radii for Br and I and at least 2 Å for each metal. Elements past Kr have def2's scalar-relativistic core potentials, and there is no other relativity, no spin–orbit coupling and no counterpoise correction. The second continuum is C-PCM, with 1.2 times the van der Waals radii (1.32 Å for H, and at least 2.4 Å for metals) and no surface tensions. The values in a vacuum are on the same structures. There most ions with two or more negative charges don't bind their last electrons, which only the basis holds in. CCSD(T) is a composite estimate of its basis limit in a vacuum, with ωB97M-V's solvation energy added: Hartree–Fock in quadruple zeta, MP2's correlation extrapolated from triple and quadruple zeta (both by PySCF), and Psi4's DLPNO-CCSD(T) less its local MP2 in triple zeta, with its normal cut-offs, but for a tight one on pairs and looser ones on triples. The bases are jun-cc-pV(n+d)Z for H, B to F and Al to Cl, cc-pwCVnZ for the d block, and aug-cc-pwCVnZ less its highest diffuse shell for the heavier p block, with core potentials from Cu on. The d block's outer cores and the heavier p block's d shells are correlated, and other cores are frozen. On 14 small reactions of ours, the local approximation was 0.014 eV (0.6% of their mean size) from canonical CCSD(T) on average, and at most 0.04 eV (3%), and bound every complex a little too weakly.", "water": "With outer waters, a water molecule's chemical potential is the step from (H₂O)₁₂ to (H₂O)₁₃, by the means of about 16 searches of each. Without them, it's that of one molecule in the continuum, at 55.34 mol/L.", "properties": "Charges, spins and Wiberg's bond orders are of ωB97M-V's orbitals in SMD, in intrinsic atomic orbitals that are built on the free atoms' Hartree–Fock orbitals. The frontier levels are that calculation's too, where the lowest empty one is often a diffuse state, and the dipole is about the centre of mass.", "tests": "Of 464 species that were searched again with twice the starts, 13 came out over 14 kJ/mol lower with outer waters, which is 2.5 powers of ten in a constant, and 13 as much higher. The largest fall was 25 kJ/mol. Of 925 searches of outer waters on ions that had several, 1 ended over 25 kJ/mol above their middle one, or the lower of two. Such a stray is left out, but wouldn't be noticed in a complex with a ligand, which nearly always has only one. In 189 reactions with no outer waters, ωB97M-V/def2-QZVPPD was 2.9 kJ/mol from the main method on average (4.2% of their free energies' mean size). In 189 reactions with no outer waters, ωB97M-V by Psi4 was 0.9 kJ/mol from the main method on average (1.3% of their free energies' mean size).", "runs": "The runs below include those on rival forms, whose warnings needn't apply to the forms that are used."}, "results": [{"model": "with 12 outer waters", "equation": "[Zn(H₂O)₆]²⁺ + C₂H₆O₂ ⇌ [Zn(C₂H₆O₂)(H₂O)₄]²⁺ + 2 H₂O", "known_error": "Against 553 binding constants that were measured, or follow from measured constants, ωB97M-V's values with 12 outer waters were 2.5 powers of ten off on average (50% of their mean size), with a mean error of +1.8. The other methods' average misses were: PBE0-D3(BJ) 3.3, r²SCAN-D4 2.9, CCSD(T) 2.5 (on 131). Between like-charged cases that differ only in the ion or the ligand, the 2741 changes were off by 67% of their measured mean size, and 92% of the 1754 of a power of ten or more had the right sign. Within one oxidation state, the 2708 changes were off by 67% of their measured mean size, and 92% of the 1736 of a power of ten or more had the right sign. The check of ωB97M-V, whose marks were 2 powers of ten, 50% and 85%, was missed. For the 172 with a ligand that we class, like this one, as binding by two donors, the mean error was +2.3, with a standard deviation of 1.8. For the 78 with this case's charges, the mean error was +2.4, with a standard deviation of 1.8. For the 45 with this ion, the mean error was +2.7, with a standard deviation of 2.1. Too few have this ligand to give an error for those.", "scatter": "Independent searches of one solute's outer waters scatter by about 6 kJ/mol, which here is a standard deviation of about 1.3 in the value.", "log₁₀ K of binding": {"ωB97M-V": 1.2, "PBE0-D3(BJ)": 2.3, "r²SCAN-D4": 1.6, "CCSD(T)": 1.6}, "agreement": "The 4 methods agree in sign, and span 1.1, or 92% of ωB97M-V's value. They share the structures and the model of the water, whose errors aren't in that spread."}, {"model": "with no outer waters", "equation": "[Zn(H₂O)₆]²⁺ + C₂H₆O₂ ⇌ [Zn(C₂H₆O₂)(H₂O)₄]²⁺ + 2 H₂O", "known_error": "Against 553 binding constants that were measured, or follow from measured constants, ωB97M-V's values with no outer waters were 9.3 powers of ten off on average (185% of their mean size), with a mean error of +9.3. The other methods' average misses were: PBE0-D3(BJ) 10.0, r²SCAN-D4 10.1, LC-ωPBE-D3(BJ) 10.4, CCSD(T) 9.1 (on 188). Between like-charged cases that differ only in the ion or the ligand, the 2741 changes were off by 121% of their measured mean size, and 93% of the 1754 of a power of ten or more had the right sign. Within one oxidation state, the 2708 changes were off by 120% of their measured mean size, and 93% of the 1736 of a power of ten or more had the right sign. The check of ωB97M-V, whose marks were 2 powers of ten, 50% and 85%, was missed. For the 172 with a ligand that we class, like this one, as binding by two donors, the mean error was +9.8, with a standard deviation of 4.6. For the 78 with this case's charges, the mean error was +4.3, with a standard deviation of 3.5. For the 45 with this ion, the mean error was +8.0, with a standard deviation of 5.3. Too few have this ligand to give an error for those.", "log₁₀ K of binding": {"ωB97M-V": 0.6, "PBE0-D3(BJ)": 0.4, "r²SCAN-D4": 0.1, "LC-ωPBE-D3(BJ)": 1.3, "CCSD(T)": 1.0}, "agreement": "The 5 methods agree in sign, and span 1.2. They share the structures and the model of the water, whose errors aren't in that spread.", "in_another_continuum": {"ωB97M-V in C-PCM": 0.3}}], "free_energy's_parts_kJ_per_mol": {"ωB97M-V energy in a vacuum": -22.6, "ωB97M-V SMD solvation": 25.8, "B3LYP-D4 nuclear motion, with spin and symmetry": -6.7, "total with no outer waters": -3.5, "ωB97M-V change to the model with outer waters": -3.5, "total with 12 outer waters": -7.0}, "species": [{"species": "[Zn(H₂O)₆]²⁺", "spin": "singlet", "coordination_number": 6, "shape": "octahedral", "bonds_to_the_centre": [{"donor": "H₂O", "B3LYP-D4_lengths_Å": [2.12, 2.12, 2.121, 2.125, 2.128, 2.128], "ωB97M-V_bond_orders": [0.11, 0.11, 0.11, 0.11, 0.11, 0.11]}], "ωB97M-V_charges_e": {"Zn": 1.58, "H₂O, on average": 0.07}, "most_positive_proton": {"on": "O", "ωB97M-V_charge_e": 0.436, "B3LYP-D4_bond_length_Å": 0.971}, "ωB97M-V_levels_eV": {"highest filled": -12.048, "lowest empty": 0.319}, "ωB97M-V_dipole_D": 6.14, "ωB97M-V_SMD_solvation_energy_kJ_per_mol": -912.2, "CCSD_T1_diagnostic": 0.0096, "B3LYP-D4_zero_point_energy_kJ_per_mol": 382.4, "B3LYP-D4_symmetric_stretch_of_the_bonds_to_the_centre_cm⁻¹": 347, "symmetry_number": 24, "searched": {"relaxations by the learned potential": 264, "constitutions ranked by DFT": 9, "forms that DFT began to relax": 6}, "other_forms": [{"form": "[Zn(H₂O)₅]²⁺", "spin": "singlet", "shape": "trigonal bipyramidal", "donors": {"H₂O": 5}, "free_energy_above_it_with_no_outer_waters_kJ_per_mol": {"ωB97M-V": 15.4, "PBE0-D3(BJ)": 12.4, "r²SCAN-D4": 18.5, "LC-ωPBE-D3(BJ)": 10.0}}], "its_clusters_with_outer_waters": [{"hydrogen_bonds_given_to_the_outer_waters": 12, "hydrogen_bonds_taken_from_them": 5, "ωB97M-V_charge_on_them_e": 0.56, "B3LYP-D4_bonds_to_the_centre_Å": {"H₂O": [2.102, 2.126, 2.15, 2.161, 2.169, 2.171]}, "ωB97M-V_chemical_potential_less_that_with_no_outer_waters_kJ_per_mol": -14.2}, {"hydrogen_bonds_given_to_the_outer_waters": 12, "hydrogen_bonds_taken_from_them": 5, "ωB97M-V_charge_on_them_e": 0.54, "B3LYP-D4_bonds_to_the_centre_Å": {"H₂O": [2.125, 2.137, 2.139, 2.141, 2.162, 2.184]}, "ωB97M-V_chemical_potential_less_that_with_no_outer_waters_kJ_per_mol": -15.3}, {"hydrogen_bonds_given_to_the_outer_waters": 11, "hydrogen_bonds_taken_from_them": 4, "ωB97M-V_charge_on_them_e": 0.56, "B3LYP-D4_bonds_to_the_centre_Å": {"H₂O": [2.119, 2.123, 2.126, 2.138, 2.162, 2.198]}, "ωB97M-V_chemical_potential_less_that_with_no_outer_waters_kJ_per_mol": -17.9}]}, {"species": "C₂H₆O₂", "spin": "singlet", "the_ligands'_movable_protons_are_on": {"alcohol O": 2}, "most_positive_proton": {"on": "O", "ωB97M-V_charge_e": 0.4, "B3LYP-D4_bond_length_Å": 0.97}, "ωB97M-V_most_negative_donor's_charge_e": -0.66, "ωB97M-V_levels_eV": {"highest filled": -10.149, "lowest empty": 1.141}, "ωB97M-V_dipole_D": 3.26, "ωB97M-V_SMD_solvation_energy_kJ_per_mol": -40.4, "CCSD_T1_diagnostic": 0.0103, "B3LYP-D4_zero_point_energy_kJ_per_mol": 222.2, "symmetry_number": 1, "searched": {"relaxations by the learned potential": 132, "constitutions ranked by DFT": 1, "forms that DFT began to relax": 4}, "its_clusters_with_outer_waters": [{"hydrogen_bonds_given_to_the_outer_waters": 2, "hydrogen_bonds_taken_from_them": 3, "ωB97M-V_charge_on_them_e": -0.06, "ωB97M-V_chemical_potential_less_that_with_no_outer_waters_kJ_per_mol": 10.6}, {"hydrogen_bonds_given_to_the_outer_waters": 2, "hydrogen_bonds_taken_from_them": 3, "ωB97M-V_charge_on_them_e": -0.03, "ωB97M-V_chemical_potential_less_that_with_no_outer_waters_kJ_per_mol": 19.2}, {"hydrogen_bonds_given_to_the_outer_waters": 2, "hydrogen_bonds_taken_from_them": 3, "ωB97M-V_charge_on_them_e": -0.04, "ωB97M-V_chemical_potential_less_that_with_no_outer_waters_kJ_per_mol": 11.1}]}, {"species": "[Zn(C₂H₆O₂)(H₂O)₄]²⁺", "spin": "singlet", "coordination_number": 6, "shape": "octahedral", "opposite_each_other": ["H₂O and H₂O", "H₂O and alcohol OH of C₂H₆O₂", "H₂O and alcohol OH of C₂H₆O₂"], "bonds_to_the_centre": [{"donor": "alcohol OH of C₂H₆O₂", "B3LYP-D4_lengths_Å": [2.144, 2.147], "ωB97M-V_bond_orders": [0.1, 0.1]}, {"donor": "H₂O", "B3LYP-D4_lengths_Å": [2.102, 2.108, 2.122, 2.123], "ωB97M-V_bond_orders": [0.12, 0.12, 0.11, 0.11]}], "ωB97M-V_charges_e": {"Zn": 1.57, "C₂H₆O₂": 0.14, "H₂O, on average": 0.07}, "the_ligands'_movable_protons_are_on": {"alcohol O, bound to the centre": 2}, "most_positive_proton": {"on": "O", "ωB97M-V_charge_e": 0.438, "B3LYP-D4_bond_length_Å": 0.972}, "ωB97M-V_levels_eV": {"highest filled": -11.343, "lowest empty": 0.324}, "ωB97M-V_dipole_D": 5.24, "ωB97M-V_SMD_solvation_energy_kJ_per_mol": -865.2, "CCSD_T1_diagnostic": 0.0098, "B3LYP-D4_zero_point_energy_kJ_per_mol": 485.4, "symmetry_number": 2, "searched": {"relaxations by the learned potential": 176, "constitutions ranked by DFT": 7, "forms that DFT began to relax": 9}, "other_forms": [{"form": "[Zn(C₂H₆O₂)(H₂O)₅]²⁺", "spin": "singlet", "shape": "octahedral", "donors": {"alcohol OH of C₂H₆O₂": 1, "H₂O": 5}, "the_ligands'_movable_protons_are_on": {"alcohol O": 1, "alcohol O, bound to the centre": 1}, "free_energy_above_it_with_no_outer_waters_kJ_per_mol": {"ωB97M-V": 14.4, "PBE0-D3(BJ)": 12.4, "r²SCAN-D4": 10.5, "LC-ωPBE-D3(BJ)": 18.9}}], "B3LYP-D4_harmonic_wavenumbers_cm⁻¹": "68i 26 54 66 69 79 88 90 114 121 131 133 156 199 219 246 293 313 319 341 375 395 406 415 430 441 489 553 558 578 589 596 876 894 1034 1058 1087 1199 1211 1262 1295 1396 1458 1459 1467 1579 1581 1584 1588 3061 3061 3124 3132 3744 3745 3746 3748 3769 3772 3819 3820 3821 3821", "B3LYP-D4_atoms_Å": "Zn 0.000 0.000 0.000; O 0.537 2.076 0.001; C 0.408 2.665 -1.308; C -0.887 2.153 -1.893; O -0.831 0.713 -1.846; H 1.265 2.364 -1.931; H 0.377 3.761 -1.229; H -1.748 2.505 -1.303; H -0.991 2.495 -2.933; O 1.058 -0.327 1.793; O 1.760 -0.620 -1.013; O -1.778 0.494 1.048; O -0.783 -1.923 -0.326; H 2.564 -0.141 -0.750; H -1.512 -2.191 0.257; H -2.062 -0.146 1.722; H 0.516 -0.300 2.599; H 1.707 -0.519 -1.978; H -1.741 1.351 1.503; H 1.411 2.273 0.376; H -0.131 -2.642 -0.277; H 1.554 -1.162 1.841; H -1.699 0.336 -2.066", "forms_compared_with_outer_waters": {"about": "Each is from its own search, and as DFT left it. Their free energies are by ωB97M-V and the learned potential's vibrations, and are unsure by about 10 kJ/mol. ", "forms": [{"form": "[Zn(C₂H₆O₂)(H₂O)₄]²⁺", "spin": "singlet", "shape": "octahedral", "donors": {"alcohol OH of C₂H₆O₂": 2, "H₂O": 4}, "the_ligands'_movable_protons_are_on": {"alcohol O, bound to the centre": 2}, "free_energy_kJ_per_mol": 0}, {"form": "[Zn(C₂H₆O₂)(H₂O)₅]²⁺", "spin": "singlet", "shape": "octahedral", "donors": {"alcohol OH of C₂H₆O₂": 1, "H₂O": 5}, "the_ligands'_movable_protons_are_on": {"alcohol O": 1, "alcohol O, bound to the centre": 1}, "free_energy_kJ_per_mol": 8}]}, "its_clusters_with_outer_waters": [{"hydrogen_bonds_given_to_the_outer_waters": 9, "hydrogen_bonds_taken_from_them": 3, "ωB97M-V_charge_on_them_e": 0.53, "B3LYP-D4_bonds_to_the_centre_Å": {"alcohol OH of C₂H₆O₂": [2.132, 2.23], "H₂O": [2.07, 2.099, 2.126, 2.158]}, "ωB97M-V_chemical_potential_less_that_with_no_outer_waters_kJ_per_mol": -23.7}], "the_first_cluster's_B3LYP-D4_atoms_Å": "Zn 0.000 0.000 0.000; O 0.711 2.036 -0.564; C 0.832 2.140 -1.992; C -0.398 1.495 -2.591; O -0.489 0.166 -2.069; H 1.744 1.619 -2.320; H 0.891 3.197 -2.294; H -1.303 2.065 -2.321; H -0.307 1.471 -3.688; O 0.893 0.250 1.883; O 1.850 -0.868 -0.695; O -1.880 0.765 0.632; O -0.698 -1.943 0.148; H 2.694 -0.724 -0.199; H -1.482 -2.076 0.737; H -2.103 0.554 1.577; H 0.376 0.483 2.692; H 2.037 -0.627 -1.614; H -1.886 1.754 0.566; H 1.573 2.209 -0.111; H -0.025 -2.594 0.462; H 1.428 -0.550 2.148; H -1.336 -0.276 -2.365; O -2.744 -1.000 -2.833; H -2.602 -1.935 -3.045; H -3.273 -0.998 -1.997; O -3.945 -0.767 -0.393; H -3.291 -0.100 -0.073; H -4.807 -0.324 -0.370; O 0.941 -3.790 1.318; H 1.298 -4.538 0.817; H 0.167 -4.142 1.832; O -2.906 -2.297 1.737; H -3.485 -1.953 1.024; H -2.804 -1.534 2.353; O 4.090 -0.437 0.809; H 4.971 -0.500 0.411; H 3.914 0.521 0.951; O 1.465 -1.412 5.107; H 2.170 -1.198 5.737; H 1.923 -1.586 4.252; O 2.419 -1.850 2.553; H 3.171 -1.549 2.001; H 1.999 -2.614 2.090; O -1.509 3.428 0.319; H -1.386 3.908 1.152; H -0.608 3.140 0.049; O -0.202 0.580 4.361; H 0.401 -0.108 4.750; H -0.041 1.400 4.852; O -2.538 0.030 3.157; H -3.293 0.464 3.582; H -1.747 0.223 3.720; O 2.840 2.010 1.117; H 2.169 1.479 1.612; H 3.071 2.758 1.689; O -1.371 -4.501 2.549; H -1.974 -3.771 2.281; H -1.377 -4.490 3.519"}], "run_times": ["a search by a learned potential (OrbMol-v2, with a cheap continuum), with single points by B3LYP-D4 in C-PCM water in PySCF, 3 runs (3 to 22 atoms): 18 to 226 s each on 8 vCPUs (AMD EPYC).", "relaxation of the likeliest forms by B3LYP-D4 in C-PCM water, in PySCF, 2 runs (19 to 26 atoms): 412 to 688 s each on 8 vCPUs (AMD EPYC, Intel Xeon).", "a search by a learned potential (OrbMol-v2, with a cheap continuum), with single points and forces by B3LYP-D4 in C-PCM water in PySCF, 2 runs (19 to 26 atoms): 164 to 420 s each on 8 vCPUs (AMD EPYC).", "relaxation of the likeliest forms by B3LYP-D4 in C-PCM water, in PySCF, 2 runs (3 to 10 atoms): 17 to 72 s each on 4 vCPUs (AMD EPYC).", "vibrations by B3LYP-D4 in C-PCM water, in PySCF, 2 runs (3 to 10 atoms): 5 to 59 s each on 4 vCPUs (AMD EPYC).", "def2-TZVPD single points in PySCF, in four functionals in SMD water, and in ωB97M-V also in C-PCM and a vacuum, 11 runs (3 to 26 atoms): 11 to 1,343 s each on 4 vCPUs (AMD EPYC).", "vibrations by B3LYP-D4 in C-PCM water, in PySCF, 4 runs (16 to 26 atoms): 155 to 738 s each on 16 vCPUs (AMD EPYC).", "a search of outer waters by a learned potential (OrbMol-v2, with a cheap continuum), 8 runs (46 to 62 atoms): 451 to 1,092 s each on 32 vCPUs (AMD EPYC, Intel Xeon).", "relaxation with outer waters by B3LYP-D4 in C-PCM water, in PySCF, 8 runs (46 to 62 atoms): 384 to 1,093 s each on 16 vCPUs (AMD EPYC, Intel Xeon).", "vibrations with outer waters by B3LYP-D4 in C-PCM water, in PySCF, 12 runs (46 to 59 atoms): 1,143 to 2,474 s each on 32 vCPUs (AMD EPYC, Intel Xeon).", "def2-TZVPD single points in PySCF, in three functionals in SMD water, 6 runs (46 to 55 atoms): 429 to 1,275 s each on 16 vCPUs (AMD EPYC, Intel Xeon).", "def2-TZVPD single points in PySCF, in three functionals in SMD water, 2 runs (59 to 62 atoms): 740 to 896 s each on 32 vCPUs (AMD EPYC)."]}